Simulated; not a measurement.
{"formula": "Zr2ON2", "space_group": "P1", "property": "Seebeck coefficient against doping and temperature", "of": {"carriers": "electrons"}, "method": {"name": "Boltzmann equation at a constant relaxation time, on HSE06's bands with spin–orbit coupling, as our own script fitted them to its levels and r²SCAN's", "program": "The DFT code and BoltzTraP2 26.3.1", "known_error": "In our only tests with gaps over 1 eV in r²SCAN, on three oxides and TiCoSb, whose gaps reach 2.2 eV, it fell short of all 14 measured coefficients, typically by a third."}, "notes": ["BoltzTraP2 interpolated the bands from 237 k-points that symmetry leaves distinct, and misses further points near the edges by about 1 meV.", "Each mass is that of one parabolic band with as many electrons and the same conductivity or Seebeck coefficient.", "The values without an axis are for grains of all orientations side by side. In so low a symmetry the axes are the conductivity's principal ones, which are found anew at each doping and temperature.", "While one sign of carrier conducts, the coefficient depends on how the relaxation time changes with energy, and not on its length. The second set of values has scattering in proportion to the density of states, which in doped crystals missed measurements by more, nearly always falling short, and sometimes had the wrong sign.", "The highest power factor is sought among the dopings of 10¹⁷ to 10²¹ per cm³ that give the coefficient the carriers' own sign, and leave the Fermi level within 0.5 eV of the gap.", "Doping only moves the Fermi level in the static crystal's bands, which is crude at 10²¹ per cm³. Phonon drag and polarons are left out, and whether the crystal can be so doped or so heated isn't calculated.", "The remaining notes are on the crystal's structure and ground state.", "The gap in r²SCAN is typically 20 to 30% too narrow, by our tests."], "caution": "Some of these results are doubtful; see the notes after them.", "structure": {"cell": {"a": 8.784, "b": 8.788, "c": 8.79, "alpha": 109.63, "beta": 109.41, "gamma": 109.35}, "sites": [["Zr", "1a", 0, 0, 0], ["Zr", "1a", 0.0012, 0.4944, 0.5106], ["Zr", "1a", 0.0302, 0.2719, 0.8198], ["Zr", "1a", 0.21, 0.2385, 0.5383], ["Zr", "1a", 0.2387, 0.0142, 0.7858], ["Zr", "1a", 0.2442, 0.5279, 0.2992], ["Zr", "1a", 0.2882, 0.8159, 0.0389], ["Zr", "1a", 0.4627, 0.7696, 0.749], ["Zr", "1a", 0.4892, 0.0564, 0.5672], ["Zr", "1a", 0.5119, 0.5708, 0.0764], ["Zr", "1a", 0.529, 0.2729, 0.3287], ["Zr", "1a", 0.7157, 0.7443, 0.5426], ["Zr", "1a", 0.7391, 0.5291, 0.7797], ["Zr", "1a", 0.7413, 0.0186, 0.2923], ["Zr", "1a", 0.7876, 0.3154, 0.0439], ["Zr", "1a", 0.9616, 0.7697, 0.2564], ["O", "1a", 0.0242, 0.7512, 0.0315], ["O", "1a", 0.2342, 0.5567, 0.0456], ["O", "1a", 0.2908, 0.3005, 0.824], ["O", "1a", 0.4725, 0.4809, 0.2714], ["O", "1a", 0.5227, 0.0641, 0.8366], ["O", "1a", 0.7342, 0.2477, 0.2363], ["O", "1a", 0.7813, 0.2852, 0.7797], ["O", "1a", 0.9894, 0.0372, 0.2551], ["N", "1a", 0.0071, 0.2542, 0.0601], ["N", "1a", 0.0186, 0.5684, 0.2999], ["N", "1a", 0.2052, 0.7559, 0.7557], ["N", "1a", 0.2159, 0.9833, 0.5178], ["N", "1a", 0.2618, 0.49, 0.5256], ["N", "1a", 0.2816, 0.0721, 0.0606], ["N", "1a", 0.4769, 0.3012, 0.5524], ["N", "1a", 0.4851, 0.7976, 0.5154], ["N", "1a", 0.5129, 0.0191, 0.324], ["N", "1a", 0.5205, 0.7866, 0.0185], ["N", "1a", 0.7003, 0.5104, 0.012], ["N", "1a", 0.72, 0.7672, 0.8053], ["N", "1a", 0.7611, 0.7989, 0.3323], ["N", "1a", 0.7878, 0.5335, 0.556], ["N", "1a", 0.974, 0.2637, 0.5613], ["N", "1a", 0.9777, 0.9957, 0.742]], "relaxed_in": "r²SCAN", "starting_structure": "a calculated one from the Materials Project"}, "values": {"net_doping_per_cm3": [1e+18, 1e+19, 1e+20, 1e+21], "seebeck_coefficient_microvolt_per_K": {"300 K": [-436, -242, -84, null], "600 K": [-524, -328, -147, -34], "900 K": [-578, -380, -192, -48]}, "seebeck_coefficient_with_scattering_by_density_of_states_microvolt_per_K": {"300 K": [-388, -199, -56, null], "600 K": [-476, -281, -107, 15], "900 K": [-527, -330, -146, 7]}, "seebeck_coefficient_by_axis_microvolt_per_K": {"best conducting": {"300 K": [-435, -242, -84, null], "600 K": [-524, -328, -148, -34], "900 K": [-578, -381, -193, -48]}, "second": {"300 K": [-436, -243, -84, null], "600 K": [-525, -328, -147, -35], "900 K": [-577, -380, -192, -51]}, "third": {"300 K": [-436, -243, -83, null], "600 K": [-524, -328, -147, -32], "900 K": [-578, -380, -192, -45]}}, "conductivity_over_relaxation_time_1e18_per_ohm_m_s": {"300 K": [0.044, 0.44, 4.3, null], "600 K": [0.043, 0.43, 4.2, 34], "900 K": [0.041, 0.41, 4.0, 31]}, "conductivity_over_relaxation_time_by_axis_1e18_per_ohm_m_s": {"best conducting": {"300 K": [0.048, 0.48, 4.7, null], "600 K": [0.047, 0.47, 4.6, 38], "900 K": [0.045, 0.45, 4.4, 34]}, "second": {"300 K": [0.042, 0.42, 4.1, null], "600 K": [0.041, 0.41, 4.0, 32], "900 K": [0.04, 0.4, 3.9, 29]}, "third": {"300 K": [0.041, 0.41, 4.0, null], "600 K": [0.041, 0.4, 3.9, 32], "900 K": [0.039, 0.39, 3.8, 29]}}, "fermi_level_above_the_conduction_band_bottom_eV": {"300 K": [-0.06, 0.0, 0.12, null], "600 K": [-0.19, -0.06, 0.1, 0.5], "900 K": [-0.33, -0.15, 0.07, 0.47]}, "conductivity_mass_in_electron_masses": {"300 K": [0.64, 0.64, 0.66, null], "600 K": [0.66, 0.66, 0.67, 0.83], "900 K": [0.68, 0.68, 0.7, 0.92]}, "seebeck_mass_in_electron_masses": {"300 K": [0.64, 0.64, 0.63, null], "600 K": [0.64, 0.64, 0.64, 0.56], "900 K": [0.64, 0.64, 0.64, 0.54]}, "highest_power_factor_over_relaxation_time_1e10_W_per_m_K2_s": {"300 K": 3.3, "600 K": 9.1, "900 K": 16}, "doping_at_that_power_factor_per_cm3": {"300 K": 4e+19, "600 K": 1e+20, "900 K": 2e+20}, "seebeck_coefficient_at_that_power_factor_microvolt_per_K": {"300 K": -133, "600 K": -132, "900 K": -140}, "gap_of_these_bands_eV": 2.65}, "ground_state": {"method": "r²SCAN", "program": "dft", "energy_above_hull_meV_per_atom": 0, "magnetic_order": "none"}, "notes_on_the_results": {"notes": ["The bands are r²SCAN's, corrected by a fit to HSE06's own levels at 36 k-points. Near the edges the fit misses a point that is left out of it by about 2 meV, on average.", "The bands have a gap of 2.65 eV, against a gap of 1.96 eV in r²SCAN with spin–orbit coupling.", "Within 0.3 eV of their bottom, the conduction bands have minima at Γ (one valley).", "A null Seebeck coefficient at one doping is where the Fermi level would lie over 0.5 eV beyond the gap, which wasn't calculated."]}, "run_times": {"this_property": ["r²SCAN+SOC single point with band energies, 8 runs (40 atoms, 3×3×3 k-mesh): from 1.9 min (bands at 6 k-points) to 4.8 min (bands at 46 k-points) on 16 vCPUs (Intel Xeon), summing to 25 min.", "Gaussian-process model of a hybrid's correction to the bands, 3 runs: 2 to 6 s each on 4 vCPUs (Intel Xeon), summing to 12 s.", "HSE06+SOC single point with band energies, 5 runs (40 atoms, 8 k-points, bands at 6 k-points, light settings): 5.8 to 24 min each on 32 vCPUs (Intel Xeon), summing to 58 min.", "BoltzTraP2, band interpolation and Boltzmann transport (40 atoms, 36 bands, 237 irreducible k-points): 8 s on 4 vCPUs (Intel Xeon).", "BoltzTraP2, band interpolation and search for valleys (40 atoms, 36 bands, 237 irreducible k-points): 5 s on 4 vCPUs (Intel Xeon).", "Together these used 38 vCPU-hours."]}}